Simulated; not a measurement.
{"material": "A free film of monoclinic (P2₁/c) ZrO2 with (001) faces, 6 layers of cations thick, in a 2×1 cell, at its crystal's own lattice, bare, doped with 1 × (1 N for O and 1 F for O) in the cell", "series": ["A free film of ZrO2, 6 layers of cations thick, with 4 in each, at its crystal's own lattice, doped with 1 × (1 N for O and 1 F for O) in the cell. What changes is the phase and its face.", "A free film of monoclinic (P2₁/c) ZrO2 with (001) faces, 6 layers of cations thick, in a 2×1 cell, at its crystal's own lattice, bare, doped with 1 × (a dopant's neutral group) in the cell. What changes is the dopant.", "A free film of a compound in the phase monoclinic (P2₁/c) with (001) faces, 6 layers of cations thick, in a 2×1 cell, at its crystal's own lattice, bare, doped with 1 × (1 N for O and 1 F for O) in the cell. What changes is the compound."], "method": "Plane-wave PAW DFT in VASP 6.6.1, with static nuclei and a 600 eV cutoff, on a neutral periodic film of Zr24O46NF with 14 Å of vacuum and a dipole correction. It was cut from the crystal's r²SCAN+rVV10 structure (indexed on a cell of 5.130, 5.234 and 5.291 Å at 90.0°, 99.1° and 90.0°), with a face of 10.259 × 5.234 Å at 90.0°. Energies are on a 1×2 k-mesh that is shifted off Γ. Levels are on a 1×2 one with Γ, which can miss a band's edge, and so are HSE06's energies, as differences from r²SCAN+rVV10's. One-shot HSE06 is HSE06's energy and levels on r²SCAN+rVV10's orbitals, without self-consistency. There is no vibrational energy, substrate or electrode. The cell has 24 cation sites, 4 in each layer, so the dopants aren't dilute. At each depth the learned potential PET-MAD, with an electrostatic term of ours, searched their sites and surroundings, from the undoped film's r²SCAN+rVV10 structure. The dopants stay in the named layers of cations, or for an anion beside them, and anything that only balances their charge may lie about a layer further. The middle is only 2 layers under a face's, so it isn't the bulk. It is both central layers, which dopants may share, so the sign of the vacuum's step there can depend on which the search took. r²SCAN+rVV10 relaxed the lowest few, with every atom free and steps from PET-MAD, and the other functionals' values are single points on the lowest that keeps the phase, or failing that the lowest. For the solution energy the undoped film takes up 1 HF and 1 NH3 and gives off 2 H2O, with molecules as free ones at 0 K. By our own mark, a doped film keeps its phase if the bonds of the half of its cations that lie furthest from the dopants are, as vectors, within 0.16 Å of the undoped film's on average.", "known_errors": ["r²SCAN+rVV10's segregation energies, against 4 estimated from annealed surfaces (Y in ZrO2 and Al2O3, Ca in MgO and Mg in Al2O3): 143% off on average (our mark is 50%), and 3 are too large in size; 4 of 4 have the right sign. This missed our marks. Their trends across dopants, and the solution energies, are unchecked.", "The crystals' ionisation energies in HSE06, one-shot or self-consistent, against 9 from photoemission on oxides and GaN: 7% off on average (our mark is 10%), and 3 are too large in size; the changes between them are 71% off (mark 50%), and 24 of 27 go the right way. This missed our marks.", "A search with twice the effort, from another seed, found a lower form, by over 0.05 eV a cell, in 3 of 35 of the dopants' depths that keep their phase. The largest gain was 1.05 eV a cell, or 70% of their mean solution energy.", "In PBEsol, Quantum ESPRESSO's energies for each area differ from VASP's by 1.1% on average, in 82 of our bare films.", "On average over the 319 of our bare ZrO2 films that had both, one-shot HSE06 differs from self-consistent HSE06 by 0.2% in the energy for each area, +0.05 eV (+0.6%) in the ionisation energy and +0.12 eV (+2.4%) in the gap.", "A dopant's own empty level may be further off. One-shot gaps are wider than self-consistent ones by 10% in TiO2, 32% in CeO2, and within 5% of them in our other compounds that had both.", "A doped film often has several nearly tied forms, and which is lowest can change the vacuum's step by 1 eV, or as much as its whole size."], "thickness_at_the_crystal's_density_nm": 1.57, "segregation_energy_eV_per_N": {"about": "The film's energy with the dopants there, over that with them in its middle.", "in the top layer": {"r²SCAN+rVV10": -0.805, "r²SCAN": -0.791, "PBEsol": -0.785, "LDA": -0.778, "one-shot HSE06": -0.84, "methods_agree_on_the_sign": "yes"}, "in the second layer": {"r²SCAN+rVV10": -0.052, "r²SCAN": -0.059, "PBEsol": -0.056, "LDA": -0.037, "one-shot HSE06": -0.081, "methods_agree_on_the_sign": "yes"}}, "about_the_edges": "Against the vacuum beside each face. The film's own edges are its last filled and first empty levels, wherever in the film they lie.", "the_undoped_film's_own_edges_eV": {"r²SCAN+rVV10": {"top": {"ionisation_energy": 8.11, "electron_affinity": 3.84}, "bottom": {"ionisation_energy": 8.11, "electron_affinity": 3.84}, "gap": 4.27}, "one-shot HSE06": {"top": {"ionisation_energy": 8.86, "electron_affinity": 3.36}, "bottom": {"ionisation_energy": 8.87, "electron_affinity": 3.37}, "gap": 5.5}}, "about_the_sites": "Coordinations are Hoppe's effective ones, with their weighted bond lengths, and charges are Bader's.", "with_the_dopants": {"in the top layer": {"search": "PET-MAD relaxed 599 starts, of which 0 left the phase, and r²SCAN+rVV10 relaxed 3. Of PET-MAD's starts, 4 came from the forms that like dopants or hosts take. The others ended +0.03 and +0.09 eV from this one.", "r²SCAN+rVV10_change_in_the_bonds_far_from_them_A": 0.0, "that_change_in_each_layer_from_the_top_A": [0.15, 0.06, 0.02, 0.0, 0.0, 0.0], "solution_energy_eV_per_N": {"r²SCAN+rVV10": 1.024, "r²SCAN": 1.034, "PBEsol": 0.905, "LDA": 0.936, "one-shot HSE06": 0.91, "methods_agree_on_the_sign": "yes"}, "change_from_the_undoped_film_in_the_top's_vacuum_over_the_bottom's_eV": {"PBEsol": -0.26, "LDA": -0.26}, "the_film's_own_edges_eV": {"r²SCAN+rVV10": {"top": {"ionisation_energy": 7.56, "electron_affinity": 3.55}, "bottom": {"ionisation_energy": 7.85, "electron_affinity": 3.84}, "gap": 4.01}, "one-shot HSE06": {"top": {"ionisation_energy": 8.18, "electron_affinity": 3.07}, "bottom": {"ionisation_energy": 8.48, "electron_affinity": 3.37}, "gap": 5.11}}, "r²SCAN+rVV10_sites": [{"what": "N", "depth_under_the_top_layer_A": 1.48, "as": "1 N on 4 cations at 2.13 Å, -1.68 e"}, {"what": "F", "depth_under_the_top_layer_A": -0.96, "distances_to_those_before_A": [4.04], "as": "1 F on 2 cations at 2.16 Å, -0.79 e"}]}, "in the second layer": {"search": "PET-MAD relaxed 574 starts, of which 2 left the phase, and r²SCAN+rVV10 relaxed 3. Of PET-MAD's starts, 2 came from the forms that like dopants or hosts take. The others ended +0.04 and +0.09 eV from this one.", "r²SCAN+rVV10_change_in_the_bonds_far_from_them_A": 0.01, "that_change_in_each_layer_from_the_top_A": [0.03, 0.11, 0.09, 0.03, 0.01, 0.01], "solution_energy_eV_per_N": {"r²SCAN+rVV10": 1.777, "r²SCAN": 1.766, "PBEsol": 1.634, "LDA": 1.676, "one-shot HSE06": 1.668, "methods_agree_on_the_sign": "yes"}, "change_from_the_undoped_film_in_the_top's_vacuum_over_the_bottom's_eV": {"r²SCAN+rVV10": -0.01, "r²SCAN": -0.01, "PBEsol": -0.01, "LDA": -0.01}, "the_film's_own_edges_eV": {"r²SCAN+rVV10": {"top": {"ionisation_energy": 7.82, "electron_affinity": 3.87}, "bottom": {"ionisation_energy": 7.83, "electron_affinity": 3.88}, "gap": 3.95}, "one-shot HSE06": {"top": {"ionisation_energy": 8.41, "electron_affinity": 3.4}, "bottom": {"ionisation_energy": 8.43, "electron_affinity": 3.42}, "gap": 5.01}}, "r²SCAN+rVV10_sites": [{"what": "N", "depth_under_the_top_layer_A": 3.75, "as": "1 N on 4 cations at 2.15 Å, -1.66 e"}, {"what": "F", "depth_under_the_top_layer_A": 3.17, "distances_to_those_before_A": [3.4], "as": "1 F on 3 cations at 2.30 Å, -0.81 e"}]}, "in the middle": {"search": "PET-MAD relaxed 574 starts, of which 13 left the phase, and r²SCAN+rVV10 relaxed 3. Of PET-MAD's starts, 2 came from the forms that like dopants or hosts take. The others ended +0.03 and +0.06 eV from this one.", "r²SCAN+rVV10_change_in_the_bonds_far_from_them_A": 0.02, "that_change_in_each_layer_from_the_top_A": [0.02, 0.05, 0.11, 0.07, 0.02, 0.01], "solution_energy_eV_per_N": {"r²SCAN+rVV10": 1.829, "r²SCAN": 1.825, "PBEsol": 1.69, "LDA": 1.714, "one-shot HSE06": 1.749, "methods_agree_on_the_sign": "yes"}, "change_from_the_undoped_film_in_the_top's_vacuum_over_the_bottom's_eV": {"r²SCAN": -0.12, "PBEsol": -0.11, "LDA": -0.11}, "the_film's_own_edges_eV": {"r²SCAN+rVV10": {"top": {"ionisation_energy": 7.75, "electron_affinity": 3.82}, "bottom": {"ionisation_energy": 7.88, "electron_affinity": 3.95}, "gap": 3.93}, "one-shot HSE06": {"top": {"ionisation_energy": 8.35, "electron_affinity": 3.34}, "bottom": {"ionisation_energy": 8.48, "electron_affinity": 3.47}, "gap": 5.01}}, "r²SCAN+rVV10_sites": [{"what": "F", "depth_under_the_top_layer_A": 5.89, "as": "1 F on 3 cations at 2.24 Å, -0.81 e"}, {"what": "N", "depth_under_the_top_layer_A": 6.6, "distances_to_those_before_A": [2.57], "as": "1 N on 4 cations at 2.17 Å, -1.69 e"}]}}, "r²SCAN+rVV10_structure_with_the_dopants_in_the_top_layer": {"cell_A": [[10.259, 0.0, 0.0], [0.0, 5.234, 0.0], [0.0, 0.0, 29.3]], "fractional_positions": {"O": "0.7031 0.7210 0.7619; 0.9339 0.1699 0.7611; 0.2194 0.1725 0.7580; 0.4353 0.7046 0.7079; 0.9554 0.6633 0.7069; 0.7230 0.2335 0.6891; 0.2151 0.3067 0.6755; 0.2264 0.8206 0.6721; 0.9761 0.2008 0.6685; 0.4745 0.2592 0.6648; 0.4742 0.7960 0.6123; 0.9771 0.7748 0.6121; 0.7755 0.2467 0.5969; 0.2770 0.2575 0.5918; 0.2370 0.7501 0.5837; 0.7389 0.7458 0.5817; 0.0343 0.2152 0.5697; 0.5412 0.2068 0.5692; 0.5132 0.7018 0.5214; 0.0140 0.7047 0.5211; 0.8161 0.2446 0.5059; 0.3178 0.2445 0.5036; 0.2782 0.7519 0.4950; 0.7800 0.7533 0.4925; 0.0819 0.2934 0.4778; 0.5823 0.2933 0.4773; 0.0545 0.7900 0.4296; 0.5616 0.7837 0.4292; 0.8565 0.2530 0.4162; 0.3588 0.2459 0.4150; 0.3193 0.7390 0.4067; 0.8213 0.7499 0.4018; 0.1201 0.2039 0.3877; 0.6189 0.2238 0.3862; 0.1208 0.7348 0.3358; 0.6191 0.7875 0.3320; 0.8875 0.2585 0.3296; 0.3747 0.1814 0.3261; 0.3789 0.6913 0.3218; 0.8748 0.7643 0.3111; 0.1572 0.2831 0.2944; 0.6508 0.3370 0.2924; 0.1017 0.7802 0.2449; 0.3899 0.8363 0.2399; 0.6693 0.8303 0.2388; 0.8988 0.2841 0.2381", "F": "0.5049 0.2057 0.7537", "Zr": "0.0645 0.3507 0.7267; 0.8216 0.9336 0.7249; 0.6023 0.5147 0.7186; 0.3461 0.0621 0.7133; 0.8551 0.5186 0.6422; 0.3434 0.5511 0.6400; 0.6280 0.0335 0.6307; 0.1243 0.0412 0.6264; 0.3897 0.9628 0.5510; 0.8867 0.9522 0.5508; 0.6662 0.4563 0.5387; 0.1669 0.4581 0.5374; 0.4294 0.5401 0.4610; 0.9290 0.5388 0.4602; 0.2071 0.0354 0.4479; 0.7088 0.0449 0.4475; 0.4682 0.9549 0.3716; 0.9733 0.9571 0.3691; 0.2540 0.4402 0.3576; 0.7392 0.4797 0.3569; 0.2473 0.9294 0.2815; 0.0073 0.5131 0.2771; 0.7822 0.0663 0.2729; 0.5342 0.6492 0.2721", "N": "0.7086 0.7358 0.6705"}}, "run_times": ["a crystal's r²SCAN+rVV10 relaxation in VASP, with steps from PET-MAD, 10 runs (12 to 24 atoms): 274 to 1,537 s each on 16 vCPUs (AMD EPYC, Intel Xeon).", "a search of the faces with the learned potential PET-MAD, 4 runs (36 to 72 atoms): 185 to 308 s each on 16 vCPUs (AMD EPYC, Intel Xeon).", "a film's r²SCAN+rVV10 relaxation in VASP, with steps from PET-MAD, 13 runs (36 to 72 atoms): 556 to 1,610 s each on 16 vCPUs (AMD EPYC, Intel Xeon).", "a crystal's r²SCAN+rVV10 relaxation in VASP, with steps from PET-MAD, 2 runs (12 atoms): 330 to 446 s each on 8 vCPUs (Intel Xeon).", "a search of the dopants' sites with the learned potential PET-MAD, 12 runs (72 atoms): 151 to 264 s each on 32 vCPUs (AMD EPYC, Intel Xeon).", "a search of the dopants' sites with the learned potential PET-MAD, 6 runs (72 atoms): 18 to 72 s each on 8 vCPUs (AMD EPYC, Intel Xeon).", "a film's single points in VASP, in r²SCAN+rVV10, r²SCAN, PBEsol and the LDA, with Bader's charges by critic2, 4 runs (72 atoms): 1,791 to 2,077 s each on 16 vCPUs (AMD EPYC).", "a film's one-shot HSE06 single point in VASP, after one in r²SCAN+rVV10, 4 runs (72 atoms): 894 to 1,469 s each on 16 vCPUs (AMD EPYC, Intel Xeon).", "a crystal's single points in VASP, in r²SCAN+rVV10, r²SCAN, PBEsol and the LDA, with Bader's charges by critic2 (24 atoms): 558 s on 8 vCPUs (AMD EPYC).", "a crystal's one-shot HSE06 single point in VASP, after one in r²SCAN+rVV10 (24 atoms): 138 s on 16 vCPUs (AMD EPYC).", "a molecule's r²SCAN+rVV10 relaxation in VASP, and its single points in the other functionals, 3 runs (2 to 4 atoms): 344 to 496 s each on 16 vCPUs (AMD EPYC, Intel Xeon)."]}